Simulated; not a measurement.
{"formula": "ZnMn3O10", "space_group": "P1", "property": "band gap and magnetic moments under pressure", "method": {"name": "r²SCAN+U+rVV10 (U = 1.7 eV on Mn), from cells of slightly less and more volume with the shape and atoms relaxed, at 0 K", "program": "dft", "known_error": "In our tests of r²SCAN on nine mostly stiff crystals without moments, the gap's dE/d ln V was on average 1.0 eV from the measured one and its dE/dP 7 meV per GPa, though a soft crystal's error per GPa can be many times that, and those tests say nothing of a magnet's slopes."}, "notes": ["The remaining notes are on the crystal's structure and ground state.", "In our tests on oxides, the gap in r²SCAN with a U missed measured ones by 0.5 eV on average, and was about as often too wide as too narrow.", "r²SCAN+U+rVV10 can choose the wrong magnetic order, or give one to a crystal that really has none."], "caution": "The crystal's structure or ground state is in some doubt; see the notes after the results.", "values": {"gap_slope_with_pressure_meV_per_GPa": null, "gap_slope_with_log_volume_eV": null, "least_direct_gap_slope_with_log_volume_eV": null, "log_moment_slope_with_log_volume": null, "hydrostatic_bulk_modulus_GPa": null}, "structure": {"cell": {"a": 7.564, "b": 7.569, "c": 7.898, "alpha": 66.35, "beta": 84.08, "gamma": 60.12}, "sites": [["Zn", "1a", 0, 0, 0], ["Zn", "1a", 0.0613, 0.7895, 0.432], ["Mn", "1a", 0.1736, 0.1791, 0.2162], ["Mn", "1a", 0.3163, 0.4668, 0.2145], ["Mn", "1a", 0.4589, 0.7516, 0.2154], ["Mn", "1a", 0.6029, 0.0371, 0.2156], ["Mn", "1a", 0.7452, 0.3234, 0.2141], ["Mn", "1a", 0.8884, 0.61, 0.2141], ["O", "1a", 0.0618, 0.3973, 0.716], ["O", "1a", 0.0653, 0.7035, 0.0684], ["O", "1a", 0.1444, 0.3565, 0.3483], ["O", "1a", 0.2201, 0.016, 0.0725], ["O", "1a", 0.2604, 0.6656, 0.7101], ["O", "1a", 0.3124, 0.6143, 0.3594], ["O", "1a", 0.3466, 0.2904, 0.0842], ["O", "1a", 0.427, 0.9247, 0.3499], ["O", "1a", 0.4452, 0.5632, 0.7214], ["O", "1a", 0.4866, 0.5822, 0.0806], ["O", "1a", 0.5742, 0.2089, 0.348], ["O", "1a", 0.6346, 0.8639, 0.0817], ["O", "1a", 0.7157, 0.4976, 0.3459], ["O", "1a", 0.7481, 0.175, 0.0695], ["O", "1a", 0.7816, 0.051, 0.7244], ["O", "1a", 0.8129, 0.8878, 0.7058], ["O", "1a", 0.8429, 0.7713, 0.3596], ["O", "1a", 0.9176, 0.4333, 0.0807], ["O", "1a", 0.9707, 0.3049, 0.7151], ["O", "1a", 0.996, 0.0871, 0.3607]], "relaxed_in": "r²SCAN+U+rVV10 (U = 1.7 eV on Mn)", "starting_structure": "a calculated one from the Alexandria database"}, "ground_state": {"method": "r²SCAN+U+rVV10", "program": "dft", "energy_above_hull_meV_per_atom": 77, "band_gap_eV": 1.94, "magnetic_order": "ferromagnetic"}, "notes_on_the_results": {"notes": ["Under pressure the structure rearranges, with atoms moving by up to 0.14 Å, so the numbers that follow may be far off, and don't count as results. With 2% less and more volume (steps of 0.02 in ln V), and the shape and atoms relaxed, in the same magnetic order, the pressure changes by +0.48 and −0.37 GPa, which is a bulk modulus of 21.2 GPa. Each 1% of volume changes a by 0.07%, b by 0.07% and c by 0.72%, and the angles too. The r²SCAN+U+rVV10 gap changes by −86 meV when squeezed and by +59 meV when stretched. Those make no single slope. The squeezed side alone gives a dE/d ln V of 4.32 eV and the stretched side 2.97, and neither counts as a result. The least direct gap changes by −74 meV when squeezed and by +51 meV when stretched. Those make no single slope. The squeezed side alone gives a dE/d ln V of 3.70 eV and the stretched side 2.55, and neither counts as a result. The integral of the spin density's size, which is 0.92 μB per atom, changes by −0.19% when squeezed and by +0.18% when stretched, so d ln m/d ln V is 0.09. The net moment doesn't change.", "The remaining notes are on the crystal's structure and ground state.", "The crystal's relaxation moved far from the starting structure.", "The crystal's relaxation began in space group R-3 with 28 atoms in the primitive cell, and didn't keep that symmetry.", "The crystal holds O₂ or O₃ units that are hardly reduced. They gain from oxygen's fitted energy without having reacted, so it looks more stable than it is."]}, "run_times": {"this_property": ["r²SCAN+U+rVV10 relaxation in a fixed cell, 11 runs (28 atoms, 5×5×5 k-mesh, spin-polarised): from 60 s (1 step) to 6.0 min (6 steps) on 16 vCPUs (AMD EPYC), summing to 44 min.", "r²SCAN+U+rVV10 single point with band energies, 3 runs (28 atoms, 5×5×5 k-mesh, bands at 41 k-points, spin-polarised): 76 to 96 s each on 16 vCPUs (AMD EPYC), summing to 4.5 min.", "Together these used 13 vCPU-hours."]}}